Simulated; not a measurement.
{"formula": "PdBi", "space_group": "P6_3/mmc", "property": "relaxed structure and formation energy", "method": {"name": "r²SCAN", "program": "dft", "known_error": "On compounds other than oxides and halides in our tests, it missed measured formation enthalpies by 0.06 eV per atom and volumes by 1.6% on average."}, "notes": ["A learned potential took the relaxation's first steps, and DFT finished it. No distortion of lower symmetry was looked for, except any that an order of spins or orbitals brings, so the crystal may be unstable against one.", "The values with spin–orbit coupling rest on a further run, with no atom moved. All the others leave it out. In our tests on four compounds of Pb, formation energies lay 0.12 eV per atom below measured enthalpies on average without the coupling, and 0.03 below with it.", "The hull is built from a list of measured and predicted phases of these elements, in the same method. Most of those were relaxed by a learned potential and then loosely by DFT, which in a few left the potential's cell as it was.", "In our tests the cohesive energies of 22 transition metals missed by 0.4 eV per atom on average, and a compound carries its elements' errors in proportion.", "Without spin–orbit coupling, which lowers free atoms of Tl, Pb, Bi and Po, the cohesive energy is too high.", "The states at the Fermi level are averaged over about 0.1 eV."], "values": {"formation_energy_eV_per_atom": -0.299, "energy_above_hull_meV_per_atom": 0, "cohesive_energy_eV_per_atom": 3.49, "band_gap_eV": 0.0, "states_at_fermi_level_per_eV_per_atom": 0.42, "unenhanced_sommerfeld_coefficient_mJ_per_K2_per_mol_of_atoms": 0.99, "density_g_per_cm3": 11.57, "volume_Å3_per_atom": 22.63, "magnetic_order": "none", "formation_energy_with_spin_orbit_eV_per_atom": -0.243, "band_gap_with_spin_orbit_eV": 0.0, "states_at_fermi_level_with_spin_orbit_per_eV_per_atom": 0.44, "dimensions_of_bonding": 3, "is_polar": false, "nearest_neighbours_Å": {"Pd–Bi": 2.85}, "neighbours": {"Pd": "6 Bi at 2.85 Å and 2 Pd at 2.87 Å", "Bi": "6 Pd at 2.85 Å"}, "shortest_distances_of_other_pairs_Å": {"Bi–Bi": 3.78}, "lowest_mixture_of_other_formulas": [{"formula": "Pd3Bi4", "space_group": "C2/m", "share_of_atoms": 0.583, "formation_energy_eV_per_atom": -0.245, "structure_is_from": "Alexandria"}, {"formula": "Pd3Bi2", "space_group": "Ibam", "share_of_atoms": 0.417, "formation_energy_eV_per_atom": -0.262, "structure_is_from": "Alexandria"}], "energy_above_that_mixture_meV_per_atom": -47}, "measured": ["Measured at an unlisted temperature: a = 4.230 Å and c = 5.690 Å (Bayliss, The Canadian Mineralogist 28, 751, 1990; COD 9004224). The relaxed volume is 2.7% larger.", "Measured on BiPd (α, P21): Sommerfeld coefficient 2 mJ/(K²·mol of atoms) (single crystal).", "Measured on BiPd (P21): Sommerfeld coefficient 2.21 mJ/(K² mol of atoms) (below 5 K, from the heat capacity, on a single crystal).", "Measured on BiPd (orthorhombic, Cmc21): band gap 0 eV (a metal, no gap).", "Measured: density 11.88 g/cm³ (sobolevskite, X-ray density).", "Measured: volume 22.04 Å³/atom (diffraction)."], "structure": {"cell": {"a": 4.265, "c": 5.747}, "sites": [["Pd", "2a", 0, 0, 0], ["Bi", "2c", "1/3", "2/3", 0.25]], "relaxed_in": "r²SCAN", "before_relaxation": {"source": "a measured one from the Crystallography Open Database", "space_group": "P6_3/mmc", "cell": {"a": 4.23, "c": 5.69}, "sites": [["Pd", "2a", 0, 0, 0], ["Bi", "2c", "1/3", "2/3", 0.25]]}}, "notes_on_the_results": {"notes": ["The formation energy is relative to fcc Pd (ferromagnetic in r²SCAN, unlike the real metal; the moments lower it by about 10 meV per atom) and rhombohedral Bi.", "Another structure of this formula, one from the Materials Project in space group P2_1/c, lies 38 meV per atom above the crystal.", "The relaxed crystal is itself among the listed phases, one from the Materials Project, and the Materials Project or the COD lists a sample in its space group.", "No lower state came from starting with parallel spins."]}, "run_times": {"relaxation_and_ground_state": ["r²SCAN single point, 4 runs (4 atoms): from 4 s (108 k-points, spin-polarised) to 10 s (384 k-points, spin-polarised, light settings) on 4 vCPUs, summing to 25 s.", "r²SCAN relaxation (4 atoms, 567 k-points, 6 steps): 33 s on 4 vCPUs (Intel Xeon).", "r²SCAN relaxation (4 atoms, 3,072 k-points, 5 steps): 21 s on 16 vCPUs (Intel Xeon).", "r²SCAN single point with band energies (4 atoms, 567 k-points, bands at 218 k-points): 7 s on 4 vCPUs (AMD EPYC).", "r²SCAN single point with density of states (4 atoms, 1,960 k-points): 8 s on 4 vCPUs (AMD EPYC).", "r²SCAN+SOC single point with density of states (4 atoms, 1,960 k-points): 35 s on 16 vCPUs (Intel Xeon).", "Together these used 20 vCPU-minutes."]}}